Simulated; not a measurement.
{"series": "Al(Me-amd)* → Al* + Me-amd* (Me-amd is N,N'-dimethylacetamidinate, C4H9N2) on θ-CuAl₂(001)", "what_changes": "the layer that covers the face", "about": "These values are gathered from the members' own records, and the series may have further members that aren't given here. A pair of members is compared in the methods that have both. The methods disagree on it if two put it in opposite orders, each by more than any stated margin, and it's otherwise too close to tell if one is within that margin. Signs are counted likewise. A percentage is null where the mean size is within the margin. Agreement between methods doesn't show that they're right.", "quantities": [{"quantity": "the top above the reactants, in eV", "methods_and_checks": ["Plane-wave PAW DFT. rev-vdW-DF2 made the structures and vibrations, from starts that learned potentials proposed, and r²SCAN+rVV10, optB88-vdW and RPBE are single points on those structures. optB88-vdW is close kin to rev-vdW-DF2, so their agreement shows little. RPBE has no dispersion, so it binds large fragments too weakly, to the slab and to each other. A star marks what is adsorbed. Energies are electronic, with no zero-point energy unless they say so. PET-MAD ran with D3 dispersion. A covered cell keeps its whole layer, and no barrier to getting through that is counted. Against 15 barriers of small molecules on Ru, Rh, Ir and NiAl, derived from measurements (three are those of functionals that match molecular beams, one of them RPBE), the mean absolute error was 0.41 eV (46% of the mean size) in rev-vdW-DF2, 0.50 (55%) in r²SCAN+rVV10, 0.35 (39%) in optB88-vdW and 0.16 (18%) in RPBE. On average rev-vdW-DF2 put the 7 from the gas 0.56 eV (77%) too low, the 5 splittings on the surface 0.29 eV (31%) too low and the 3 recombinations 0.28 eV (22%) too high. In rev-vdW-DF2, 29 differences between them of over 0.2 eV (0.87 on average) were 58% off, and 86% had the right sign. So rev-vdW-DF2 missed our pass mark (0.2 eV and 25%, with differences under 50% off and 85% right in sign). RPBE met it. Trends between faces are barely tested. No measured case had a halogen, a precursor or a large ligand, or was on Mo or a silicide. That check is of clean faces. Among spectators only two values were checked, water's binding among O on Ru and CO's barrier to burning among O on Rh (with 0.44 of a layer, against the measured 0.5), and the mean absolute error was 0.18 eV (20% of the mean size) in rev-vdW-DF2, 0.33 (37%) in r²SCAN+rVV10, 0.18 (21%) in optB88-vdW and 0.27 (30%) in RPBE. These are too few for a pass."], "members": [{"member": "none", "rev-vdW-DF2": 0.37, "r²SCAN+rVV10": 0.46, "optB88-vdW": 0.41, "RPBE": 0.05}, {"member": "N*, 12 in the cell, or 8.2 a nm²", "note": "Its own record lists doubts. ", "rev-vdW-DF2": 1.15, "r²SCAN+rVV10": 1.16, "optB88-vdW": 0.96, "RPBE": 1.86}, {"member": "Al*, 16 in the cell, or 10.9 a nm²", "note": "Its own record lists doubts.", "rev-vdW-DF2": 0.6, "r²SCAN+rVV10": 0.63, "optB88-vdW": 0.61, "RPBE": 0.8}], "agreement": {"margin": 0.05, "all methods but RPBE": {"on_each_member's_sign": {"agree": 3, "disagree": 0}, "on_each_pair's_order": {"agree": 3, "disagree": 0}}, "all methods": {"on_each_member's_sign": {"agree": 2, "disagree": 0, "too_close_to_tell": 1}, "on_each_pair's_order": {"agree": 3, "disagree": 0}}, "r²SCAN+rVV10 against rev-vdW-DF2": {"on_each_member's_sign": {"agree": 3, "disagree": 0}, "on_each_pair's_order": {"agree": 3, "disagree": 0}, "mean_difference": 0.0433, "mean_absolute_difference_as_percent_of_the_mean_size": 6.1, "mean_absolute_difference_in_changes_between_members_as_percent_of_their_mean_size": 10.3}, "optB88-vdW against rev-vdW-DF2": {"on_each_member's_sign": {"agree": 3, "disagree": 0}, "on_each_pair's_order": {"agree": 3, "disagree": 0}, "mean_difference": -0.0467, "mean_absolute_difference_as_percent_of_the_mean_size": 11.3, "mean_absolute_difference_in_changes_between_members_as_percent_of_their_mean_size": 29.5}, "RPBE against rev-vdW-DF2": {"on_each_member's_sign": {"agree": 2, "disagree": 0, "too_close_to_tell": 1}, "on_each_pair's_order": {"agree": 3, "disagree": 0}, "mean_difference": 0.197, "mean_absolute_difference_as_percent_of_the_mean_size": 58.0, "mean_absolute_difference_in_changes_between_members_as_percent_of_their_mean_size": 132.1}}}]}